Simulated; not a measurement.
{"formula": "ZrAu3Zn6", "space_group": "P2_1/m", "property": "plasma frequency and Fermi velocity", "method": {"name": "r²SCAN", "program": "The DFT code and BoltzTraP2 26.3.1", "known_error": "In our tests on 28 metals, its plasma frequencies missed the measured ones by 13% in the median and were mostly too high, most of all in the magnets Fe and FeSn, at 1.7 and 2.6 times the measured."}, "notes": ["BoltzTraP2 interpolated the bands from 3572 irreducible k-points. The sums over the Fermi surface are at 300 K, without spin–orbit coupling. The plasma frequency is Drude's, unscreened. All electrons are taken to have one mean free path λ, which isn't calculated. Correlations that make electrons heavier are left out."], "values": {"plasma_frequency_eV": 3.03, "rms_fermi_velocity_1e5_m_per_s": 4.2, "resistivity_times_mean_free_path_1e-16_ohm_m2": 24.7, "lowest_plasma_frequency_eV": 2.57, "highest_plasma_frequency_eV": 3.69, "resistivity_times_mean_free_path_along_best_axis_1e-16_ohm_m2": 17.7, "resistivity_times_mean_free_path_along_worst_axis_1e-16_ohm_m2": 32.7}, "structure": {"cell": {"a": 8.7, "b": 3.39, "c": 11.663, "beta": 104.7}, "sites": [["Zr", "2e", 0.0263, 0.25, 0.2567], ["Au", "2e", 0.318, 0.25, 0.4328], ["Au", "2e", 0.6432, 0.25, 0.178], ["Au", "2e", 0.8772, 0.25, 0.9167], ["Zn", "2e", 0.1907, 0.25, 0.6559], ["Zn", "2e", 0.1876, 0.25, 0.9173], ["Zn", "2e", 0.3415, 0.25, 0.212], ["Zn", "2e", 0.5787, 0.25, 0.9403], ["Zn", "2e", 0.59, 0.25, 0.3893], ["Zn", "2e", 0.9001, 0.25, 0.5288]], "relaxed_in": "r²SCAN", "starting_structure": "a calculated one from the Alexandria database"}, "ground_state": {"method": "r²SCAN", "program": "dft", "energy_above_hull_meV_per_atom": 63, "magnetic_order": "none"}, "notes_on_the_results": {"notes": ["The plasma frequency is 3.69 eV along b, 2.72 normal to the ab plane and 2.57 along a, with a root mean square of 3.03. On their own k-mesh, these sums have 0.33 states per eV and atom at the Fermi level.", "The resistivity times λ is 17.7 × 10⁻¹⁶ Ω m² along b, 28.9 at 5° from c and 32.7 at 5° from the normal to the bc plane, with a harmonic mean of 24.7."]}, "run_times": {"this_property": ["r²SCAN single point with band energies, 13 runs (20 atoms, 140 k-points): from 32 s (bands at 65 k-points) to 3.1 min (bands at 893 k-points) on 16 vCPUs, summing to 20 min.", "BoltzTraP2, band interpolation and Boltzmann transport, 4 runs (20 atoms): from 2 s (8 bands, 65 irreducible k-points) to 8 s (9 bands, 1,260 irreducible k-points) on 4 vCPUs (AMD EPYC), summing to 19 s.", "BoltzTraP2, band interpolation and Boltzmann transport (20 atoms, 9 bands, 3,572 irreducible k-points): 32 s on 32 vCPUs (Intel Xeon).", "Together these used 5.6 vCPU-hours."]}}